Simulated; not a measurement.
{"formula": "Na3La2(BO3)3", "space_group": "Amm2", "property": "spin–orbit splittings at the band edges", "method": {"name": "r²SCAN with spin–orbit coupling", "program": "dft", "known_error": "In our tests on 11 semiconductors with no atom heavier than tellurium, r²SCAN's split-off energies were typically 5% under the measured ones (in Carrier and Wei, arXiv:cond-mat/0403409), while its gaps are usually too narrow, and its spin splittings have had only one test against measurement (Sakano et al., arXiv:1205.3005)."}, "notes": ["The bands, and so the gap, were made self-consistent with spin–orbit coupling, with no atom moved.", "The remaining notes are on the crystal's structure and ground state.", "The gap in r²SCAN is typically 20 to 30% too narrow, by our tests."], "values": {"r²SCAN_gap_without_the_coupling_eV": 4.42, "r²SCAN_gap_with_the_coupling_eV": 4.42, "valence_top_at": "Γ", "conduction_bottom_at": "Γ", "valence_spin_splitting_meV": 0, "valence_spin_splitting_coefficient_α_eV_Å": "under 0.05", "conduction_spin_splitting_meV": 0, "conduction_spin_splitting_coefficient_α_eV_Å": "under 0.05"}, "structure": {"cell": {"a": 5.145, "b": 11.321, "c": 7.293}, "sites": [["Na", "2a", 0, 0, 0], ["Na", "2a", 0, 0, 0.4152], ["Na", "2b", 0.5, 0, 0.664], ["La", "4e", 0.5, 0.2128, 0.2892], ["B", "2b", 0.5, 0, 0.0614], ["B", "4d", 0, 0.215, 0.6118], ["O", "2b", 0.5, 0, 0.252], ["O", "4d", 0, 0.1744, 0.1923], ["O", "4e", 0.5, 0.1048, 0.9691], ["O", "8f", 0.233, 0.1586, 0.5774]], "relaxed_in": "r²SCAN", "starting_structure": "a calculated one from the Materials Project"}, "ground_state": {"method": "r²SCAN", "program": "dft", "energy_above_hull_meV_per_atom": 0, "magnetic_order": "none"}, "notes_on_the_results": {"notes": ["Without the coupling, neither edge is a threefold level that lies clear of the other bands, so no split-off energy is given.", "Spins at the valence edge: the band's two branches lie within 1 meV of each other. Near Γ they have no splitting that is linear in k, or one with a coefficient under 0.05 eV Å. The fit gives about 0.028, which is too small to be resolved here.", "Spins at the conduction edge: the band's two branches lie within 1 meV of each other. Near Γ they have no splitting that is linear in k, or one with a coefficient under 0.05 eV Å. The fit gives about 0.016, which is too small to be resolved here."]}, "run_times": {"this_property": ["r²SCAN+SOC single point with band energies (17 atoms, 48 k-points, with a search for the band edges over many further k-points): 42 s on 16 vCPUs (AMD EPYC)."]}}